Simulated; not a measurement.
{"formula": "K2BaCd2O4", "space_group": "C2/m", "property": "electric field gradients and quadrupole couplings", "method": {"name": "r²SCAN", "program": "dft", "known_error": "In our tests on 74 crystals, 83 quadrupole couplings of various elements lay typically 10% from the measured ones, and within 25% four times in five, though small ones can be far off."}, "notes": ["The gradients are for atoms at rest. Vzz is the tensor's principal value of largest size. A coupling is the size of eQVzz/h, for the isotope's tabulated quadrupole moment Q (Stone, IAEA, INDC(NDS)-0833, 2021). A site's number counts its element's sites in the structure's order.", "The remaining notes are on the crystal's structure and ground state.", "The gap of an oxide of Zn, Cd, In or tetravalent Sn in r²SCAN is often half the real one."], "caution": "Some of these results are doubtful; see the notes after them.", "structure": {"cell": {"a": 12.619, "b": 3.828, "c": 9.259, "beta": 126.92}, "sites": [["K", "4i", 0.1825, 0, 0.789], ["Ba", "2a", 0, 0, 0], ["Cd", "4i", 0.373, 0, 0.6216], ["O", "4i", 0.2224, 0, 0.3381], ["O", "4i", 0.4339, 0, 0.1371]], "relaxed_in": "r²SCAN", "starting_structure": "a calculated one from the Alexandria database"}, "values": {"sites": {"K": {"Vzz_1e21_V_per_m2": 3.48, "asymmetry": 0.1, "Vzz_axis": "towards a neighbouring O", "isotope": "39K", "quadrupole_coupling_size_MHz": 5.08, "highest_NQR_line_MHz": 2.54}, "Ba": {"Vzz_1e21_V_per_m2": 12.2, "asymmetry": 0.9, "isotope": "137Ba", "quadrupole_coupling_size_MHz": 69.9, "highest_NQR_line_MHz": 39.4}, "Cd": {"Vzz_1e21_V_per_m2": -22.3, "asymmetry": 0.26}, "O1": {"Vzz_1e21_V_per_m2": 3.29, "asymmetry": 0.71, "isotope": "17O", "quadrupole_coupling_size_MHz": 2.04, "highest_NQR_line_MHz": 0.566}, "O2": {"Vzz_1e21_V_per_m2": 9.7, "asymmetry": 0.1, "isotope": "17O", "quadrupole_coupling_size_MHz": 6.01, "highest_NQR_line_MHz": 1.8}}}, "ground_state": {"method": "r²SCAN", "program": "dft", "energy_above_hull_meV_per_atom": 16, "magnetic_order": "none"}, "notes_on_the_results": {"notes": ["Where the asymmetry is near 1, Vzz's sign and axis say little."]}, "run_times": {"this_property": ["r²SCAN single point with electric field gradients (9 atoms, 225 k-points): 28 s on 4 vCPUs (Intel Xeon)."]}}